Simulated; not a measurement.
{"formula": "YbSe", "space_group": "Fm-3m", "property": "the elastic constants, and the bulk, shear and Young's moduli, in a hybrid", "method": {"name": "small strains in a hybrid, starting from the crystal as relaxed in B3LYP", "program": "dft", "run_in": "B3LYP", "as_run": ["The DFT code strained the relaxed crystal in B3LYP. Its stresses aren't corrected for its coarse k-mesh, since r²SCAN may not hold this insulator's state."], "in_general": "The crystal is strained slightly along each independent direction, in the hybrid that relaxed it and its own magnetic order. Each cell's atoms are relaxed on a coarse k-mesh, and r²SCAN's change of stress on a fine one corrects for that, except in a magnetic or correlated insulator, or where a strain nearly closes r²SCAN's gap. The moduli are Hill's means at 0 K. The DFT code relaxes the crystal and each strained cell's atoms, and gives the stresses. Our own scripts combine them and fit the constants."}, "caution": "Some of these results are doubtful; see the notes after them.", "values": {"bulk_modulus_in_GPa": 46, "shear_modulus_in_GPa": 34, "Young's_modulus_in_GPa": 82}, "structure": {"cell": {"a": 6.046}, "sites": [["Yb", "4a", 0, 0, 0], ["Se", "4b", 0.5, 0.5, 0.5]], "relaxed_in": "B3LYP", "starting_structure": "a measured one from the Crystallography Open Database"}, "notes_on_the_results": {"notes": ["The DFT code strained the relaxed crystal in B3LYP. Its stresses aren't corrected for its coarse k-mesh, since r²SCAN may not hold this insulator's state.", "Elastic constants in GPa (atoms relaxed under strains of about 1%): C₁₁ = 105, C₁₂ = 16.1, C₄₄ = 28.8.", "A polycrystal, by Hill's mean: bulk modulus 45.8 GPa, shear modulus 34.4 GPa, Young's modulus 82.4 GPa, Poisson's ratio 0.20."]}, "run_times": {"this_calculation": ["B3LYP relaxation in a fixed cell for the elastic constants, 3 runs (2 atoms, 9×9×9 k-mesh, 1 step): 38 to 52 s each on 16 vCPUs, summing to 2.2 min."]}}